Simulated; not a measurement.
{"formula": "YB3O6", "space_group": "Pca2_1", "property": "effective masses", "method": {"name": "r²SCAN without spin–orbit coupling or phonons, as the bare bands' conductivity masses, averaged over each edge's carriers at 300 K", "program": "The DFT code and BoltzTraP2 26.3.1"}, "notes": ["A carrier's mass is the harmonic mean over directions.", "The distance to the next band is the least at one k-point, among the states within 0.1 eV of the edge.", "Coordinates of k are in the reciprocal axes of the conventional cell.", "The remaining notes are on the crystal's structure and ground state.", "The gap in r²SCAN is typically 20 to 30% too narrow, by our tests."], "caution": "Some of these results are doubtful; see the notes after them.", "values": {"electron_mass_mₑ": 4.7, "electron_masses_by_direction_mₑ": {"along c": 2.2, "along b": 8.0, "along a": 16}, "electron_density_of_states_mass_mₑ": 4.5, "effective_density_of_conduction_states_at_300_K_per_cm3": 2.4e+20, "conduction_bottom_at": "Γ", "distance_to_the_next_conduction_band_eV": 0.0, "hole_mass_mₑ": 5.0, "hole_masses_by_direction_mₑ": {"along c": 3.2, "along b": 5.4, "along a": 9.9}, "hole_density_of_states_mass_mₑ": 6.4, "effective_density_of_valence_states_at_300_K_per_cm3": 4.1e+20, "valence_top_at": "zone-boundary point k = (0.5, 0.5, 0)", "distance_to_the_next_valence_band_eV": 0.0}, "structure": {"cell": {"a": 18.208, "b": 4.387, "c": 4.231}, "sites": [["Y", "4a", 0.1646, 0.1899, 0], ["B", "4a", 0.0014, 0.8239, 0.0903], ["B", "4a", 0.074, 0.6722, 0.5634], ["B", "4a", 0.2126, 0.6505, 0.5191], ["O", "4a", 0.0152, 0.8651, 0.7316], ["O", "4a", 0.0629, 0.3557, 0.651], ["O", "4a", 0.069, 0.7278, 0.2263], ["O", "4a", 0.1458, 0.771, 0.6703], ["O", "4a", 0.2093, 0.3216, 0.5137], ["O", "4a", 0.2224, 0.7623, 0.1973]], "relaxed_in": "r²SCAN", "starting_structure": "a calculated one from the Alexandria database"}, "ground_state": {"method": "r²SCAN", "program": "dft", "energy_above_hull_meV_per_atom": 18, "magnetic_order": "none"}, "notes_on_the_results": {"notes": ["Two bands meet at the valence top, to within 5 meV.", "The remaining notes are on the crystal's structure and ground state.", "The crystal lies 18 meV per atom above another structure of this formula, one built by analogy in space group Pbcn."], "on_the_method": {"known_error": "We have no test on bands as narrow as its electrons' and holes', whose masses depend strongly on the functional, and whose real carriers often hop as small polarons."}}, "run_times": {"this_property": ["r²SCAN single point with band energies, 6 runs (40 atoms, 30 k-points): from 11 s (bands at 17 k-points) to 91 s (bands at 320 k-points) on 16 vCPUs (AMD EPYC), summing to 4.9 min.", "BoltzTraP2, band interpolation and Boltzmann transport (40 atoms, 12 bands, 464 irreducible k-points): 25 s on 4 vCPUs (Intel Xeon).", "Together these used 81 vCPU-minutes."]}}